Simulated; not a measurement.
{"material": "Os on CdSe(0001)", "family": "semiconductors under one contact", "design": {"semiconductor": "CdSe", "face": "(0001)", "contact": "Os"}, "name": "Os on CdSe(0001)", "semiconductor": "CdSe", "semiconductor_face": "(0001)", "contact": "Os", "contact_structure": "hcp", "contact_space_group": "P6_3/mmc", "spin": "none, so any magnetic order is left out", "terminating_element": null, "segregated_element": null, "method": "Periodic cells of alternating semiconductor and contact, each with two interfaces and its own orientation of the contact, which takes the strain. The learned potential PET-MAD chose each cell's endings and arrangement. Our DFT code then relaxed all but the semiconductor's middle in r²SCAN (PAW, 480 eV). A barrier joins r²SCAN's Fermi level to the bulk's HSE06 band edges through the electrostatic potential in that middle, with spin–orbit coupling in the valence edge. It is the named face's, and the interface energy is the mean of that face's and the opposite one's. The interface energy is against the bulk semiconductor and the strained contact, whose strain energy is the learned potential's, at the chemical potentials given, which are in the middle of any range that is left free, and against the pure element for any added atoms. That with no reservoir has each cell at the potentials that favour it least, of those that the two crystals allow. A relaxation has settled once its forces are under 0.12 eV/Å and the next step promises under 0.03 eV, or once they are under 0.35 eV/Å and two steps have gained under 0.03 eV.", "check_against_measurements": {"summary": "The calculated electron barriers were compared with 84 published values, for cleanly laid metals and a few silicides on 16 semiconductors, and their difference between two semiconductors under one contact was 0.42 eV off (root mean square), or 0.38 eV without two partly finished cases. Diamond, SiC, GaN and ZnO were then set aside, as their barriers had been 0.6 to 1.2 eV off in separate checks of changing the contact, and on the other eleven it was 0.30 eV off, against 0.58 eV for predicting none, with barriers that were 0.16 eV too low on average, and nearly 0.4 eV on ZnS, ZnTe and CdTe. The difference between two contacts on one III–V crystal was worse than predicting none, and so was that between two nitrides or other such compounds on Si or Ge. On Ge, counting a later comparison, six of the seven contacts that were calculated under 0.35 eV measure 0.49 to 0.60. The ordered alloys, InAs, GaSb, AlSb, AlP, BP, BAs, BeTe, CdSe, the polar faces of CdS, compound contacts on any of these but Si and Ge, hole barriers, interface energies and the effect of changing the face are unchecked.", "properties": {"electron barrier": {"bar": "missed, with an error in a change of 0.42 eV, against a bar of 0.40 and 1.50 for predicting no change, once two partly finished cases are counted", "least_change_taken_as_resolved": "0.45 eV"}}, "failed": {"a barrier's change between two contacts on one III–V crystal": "an error in a change of 0.22 eV, against a bar of 0.40 and 0.17 for predicting no change", "a barrier's change between two nitrides or other such compounds on Si or Ge": "an error in a change of 0.36 eV, against a bar of 0.40 and 0.26 for predicting no change"}}, "notes": ["with one cell, the barrier is that of the arrangement found, and another search could give a different one", "on this polar face the barrier is rough, as the potential's slope in the semiconductor's middle is followed in a straight line to the face", "every interface is clean and at 0 K; the search lets the outer 3 to 4 Å of each crystal mix, which for a reactive metal can take up most or all of the contact, as that may be only 11 Å thick", "the search is short and can miss the lowest arrangement, and the barriers have no image lowering or band bending", "the k-mesh is shifted to leave out the zone's centre, so states at a band's very edge aren't sampled; a negative barrier means that the Fermi level lies in the band, and its size is rough", "VASP supplied the band edges' small steps from the k-mesh to the true extrema, and the spin–orbit shift", "the search could add or remove outer atoms, so the element that meets the contact needn't be the one that usually ends this face"], "caution": "Some of these results are doubtful; see the notes after them.", "electron_barrier_eV": -0.29, "hole_barrier_eV": 1.71, "hse06_band_gap_eV": 1.41, "interface_energy_J_per_m2": 1.7, "interface_energy_with_no_reservoir_J_per_m2": 2.08, "values_are": "means over the cells", "cells_without_a_result": 0, "barrier_standard_error_eV": 0.14, "barrier_standard_error_is": "from the 0.14 eV by which such a contact's cells usually scatter", "chemical_potentials_against_the_elements_eV": {"Cd": -0.76, "Se": -0.76, "Os": 0.0}, "cells": [{"contact_face": "(0001)", "contact_strains_percent": [3.9, 3.9], "area_angstrom2": 49.1, "formula": "Cd21Os56Se24", "electron_barrier_eV": -0.29, "hole_barrier_eV": 1.71, "interface_energy_J_per_m2": 1.7, "rough_electron_barrier_at_the_opposite_face_eV": -0.36, "k_mesh": [4, 4, 1], "largest_force_eV_per_angstrom": 0.068, "relaxation_settled": true, "thickest_mixed_layer_angstrom": 0.0, "contact_atoms": 56, "contact_atoms_over_3.6_angstrom_from_the_semiconductors": 42, "structure_from_the_learned_potential": {"lattice_angstrom": [[0.0, 7.528, 0.0], [-6.519, -3.764, 0.0], [-1.154, -2.512, 42.718]], "species": ["Os", "Os", "Os", "Os", "Os", "Os", "Os", "Os", "Os", "Os", "Os", "Os", "Os", "Os", "Se", "Se", "Cd", "Cd", "Cd", "Se", "Se", "Se", "Cd", "Cd", "Cd", "Se", "Se", "Se", "Cd", "Cd", "Cd", "Se", "Se", "Se", "Cd", "Cd", "Cd", "Se", "Se", "Se", "Cd", "Cd", "Cd", "Se", "Se", "Se", "Cd", "Cd", "Cd", "Se", "Se", "Se", "Cd", "Cd", "Cd", "Se", "Se", "Se", "Se", "Os", "Os", "Os", "Os", "Os", "Os", "Os", "Os", "Os", "Os", "Os", "Os", "Os", "Os", "Os", "Os", "Os", "Os", "Os", "Os", "Os", "Os", "Os", "Os", "Os", "Os", "Os", "Os", "Os", "Os", "Os", "Os", "Os", "Os", "Os", "Os", "Os", "Os", "Os", "Os", "Os", "Os"], "cartesian_positions_angstrom": [[0.003, 2.514, -16.315], [-0.913, 5.196, -16.309], [-3.733, -1.8, -16.309], [-1.861, 0.378, -16.309], [-4.652, 0.927, -16.272], [-5.561, 3.573, -16.272], [-2.815, 3.038, -16.273], [-0.693, 6.79, -14.252], [-2.461, 4.74, -14.25], [-3.351, -0.23, -14.251], [-5.289, -2.302, -14.238], [-1.518, 1.977, -14.239], [-6.221, 0.335, -14.238], [-4.342, 2.513, -14.135], [0.003, 2.512, -12.286], [-2.168, -1.251, -12.275], [-2.812, 3.301, -11.849], [-4.418, 0.792, -11.851], [-5.787, 3.44, -11.851], [-2.2, 3.743, -9.321], [-4.356, 0.043, -9.323], [-6.483, 3.76, -9.326], [-6.52, -1.25, -8.42], [-2.173, 6.28, -8.436], [-4.347, 2.515, -8.345], [-6.519, -1.255, -5.757], [-2.173, 6.273, -5.757], [-4.346, 2.509, -5.757], [-4.346, 0.0, -4.877], [0.0, 0.0, -4.877], [-2.173, 3.764, -4.877], [-4.346, 0.0, -2.212], [0.0, 0.0, -2.212], [-2.173, 3.764, -2.212], [-6.519, -1.255, -1.332], [-2.173, 6.273, -1.332], [-4.346, 2.509, -1.332], [-6.519, -1.255, 1.332], [-2.173, 6.273, 1.332], [-4.346, 2.509, 1.332], [-4.346, 0.0, 2.212], [0.0, 0.0, 2.212], [-2.173, 3.764, 2.212], [-4.346, 0.0, 4.877], [0.0, 0.0, 4.877], [-2.173, 3.764, 4.877], [-6.519, -1.255, 5.757], [-2.173, 6.273, 5.757], [-4.346, 2.509, 5.757], [-6.507, -1.179, 8.43], [-2.179, 6.363, 8.432], [-4.323, 2.468, 8.472], [-2.184, 3.838, 9.118], [0.05, 0.071, 9.167], [-4.336, 0.023, 9.554], [-4.703, -1.78, 11.552], [-2.499, 1.029, 11.753], [-6.186, 2.768, 11.82], [-1.77, 4.244, 11.968], [-3.173, 5.46, 13.593], [-1.145, 0.049, 13.601], [-0.082, 4.868, 13.645], [-2.135, 2.553, 13.659], [-3.934, 0.561, 13.733], [-5.78, -1.584, 13.746], [-4.881, 3.239, 13.795], [-2.684, -0.556, 15.729], [-0.859, 1.602, 15.748], [-1.764, 4.324, 15.739], [-4.542, -2.655, 15.781], [-5.516, 0.01, 15.786], [-3.613, 2.14, 15.785], [-6.45, 2.676, 15.781], [-5.816, -1.616, 17.912], [-0.236, 4.841, 17.912], [-2.071, 2.7, 17.896], [-3.933, 0.523, 17.902], [-1.157, -0.002, 17.906], [-2.996, 5.38, 17.902], [-4.877, 3.231, 17.903], [-0.844, 1.613, 20.031], [-1.775, 4.3, 20.037], [-3.63, 2.152, 20.023], [-5.495, 0.0, 20.026], [-2.7, -0.54, 20.034], [-4.561, 4.839, 20.028], [-6.427, 2.69, 20.031], [-5.805, -1.612, 22.153], [-0.217, 4.838, 22.154], [-2.084, 2.688, 22.161], [-3.946, 0.54, 22.153], [-1.15, 0.001, 22.158], [-3.014, 5.376, 22.162], [-4.873, 3.227, 22.158], [-0.829, 1.616, 24.28], [-1.758, 4.303, 24.285], [-3.639, 2.14, 24.285], [-5.496, -0.0, 24.279], [-2.71, -0.53, 24.279], [-4.573, 4.848, 24.285], [-6.429, 2.679, 24.279]]}, "structure_relaxed_in_r2scan": {"lattice_angstrom": [[0.0, 7.528, 0.0], [-6.519, -3.764, 0.0], [-1.151, -2.509, 42.624]], "species": ["Os", "Os", "Os", "Os", "Os", "Os", "Os", "Os", "Os", "Os", "Os", "Os", "Os", "Os", "Se", "Se", "Cd", "Cd", "Cd", "Se", "Se", "Se", "Cd", "Cd", "Cd", "Se", "Se", "Se", "Cd", "Cd", "Cd", "Se", "Se", "Se", "Cd", "Cd", "Cd", "Se", "Se", "Se", "Cd", "Cd", "Cd", "Se", "Se", "Se", "Cd", "Cd", "Cd", "Se", "Se", "Se", "Cd", "Cd", "Cd", "Se", "Se", "Se", "Se", "Os", "Os", "Os", "Os", "Os", "Os", "Os", "Os", "Os", "Os", "Os", "Os", "Os", "Os", "Os", "Os", "Os", "Os", "Os", "Os", "Os", "Os", "Os", "Os", "Os", "Os", "Os", "Os", "Os", "Os", "Os", "Os", "Os", "Os", "Os", "Os", "Os", "Os", "Os", "Os", "Os", "Os"], "cartesian_positions_angstrom": [[0.007, 2.516, -16.281], [-0.916, 5.185, -16.288], [-3.739, -1.793, -16.285], [-1.855, 0.384, -16.29], [-4.651, 0.92, -16.255], [-5.562, 3.58, -16.251], [-2.804, 3.046, -16.253], [-0.685, 6.786, -14.258], [-2.468, 4.736, -14.251], [-3.35, -0.221, -14.253], [-5.311, -2.301, -14.224], [-1.505, 1.994, -14.227], [-6.206, 0.327, -14.222], [-4.347, 2.51, -14.138], [0.002, 2.514, -12.239], [-2.17, -1.248, -12.28], [-2.803, 3.283, -11.875], [-4.457, 0.799, -11.87], [-5.784, 3.466, -11.872], [-2.205, 3.742, -9.316], [-4.351, 0.044, -9.315], [-6.477, 3.752, -9.315], [-6.519, -1.25, -8.45], [-2.172, 6.277, -8.464], [-4.344, 2.513, -8.353], [-6.519, -1.255, -5.757], [-2.173, 6.273, -5.757], [-4.346, 2.509, -5.757], [-4.346, 0.0, -4.877], [0.0, 0.0, -4.877], [-2.173, 3.764, -4.877], [-4.346, 0.0, -2.212], [0.0, 0.0, -2.212], [-2.173, 3.764, -2.212], [-6.519, -1.255, -1.332], [-2.173, 6.273, -1.332], [-4.346, 2.509, -1.332], [-6.519, -1.255, 1.332], [-2.173, 6.273, 1.332], [-4.346, 2.509, 1.332], [-4.346, 0.0, 2.212], [0.0, 0.0, 2.212], [-2.173, 3.764, 2.212], [-4.346, 0.0, 4.877], [0.0, 0.0, 4.877], [-2.173, 3.764, 4.877], [-6.519, -1.255, 5.757], [-2.173, 6.273, 5.757], [-4.346, 2.509, 5.757], [-6.546, -1.146, 8.402], [-2.151, 6.387, 8.419], [-4.334, 2.476, 8.453], [-2.222, 3.869, 9.174], [0.073, 0.128, 9.235], [-4.348, 0.006, 9.544], [-4.721, -1.797, 11.498], [-2.521, 1.009, 11.774], [-6.158, 2.784, 11.847], [-1.778, 4.233, 12.002], [-3.206, 5.452, 13.59], [-1.146, 0.057, 13.62], [-0.066, 4.867, 13.643], [-2.131, 2.537, 13.684], [-3.907, 0.568, 13.796], [-5.78, -1.573, 13.758], [-4.88, 3.206, 13.831], [-2.663, -0.584, 15.746], [-0.838, 1.592, 15.757], [-1.748, 4.327, 15.721], [-4.545, -2.668, 15.776], [-5.517, 0.012, 15.786], [-3.6, 2.155, 15.813], [-6.454, 2.658, 15.793], [-5.802, -1.609, 17.896], [-0.236, 4.834, 17.894], [-2.051, 2.711, 17.872], [-3.929, 0.517, 17.877], [-1.155, 0.005, 17.892], [-2.994, 5.369, 17.883], [-4.883, 3.233, 17.896], [-0.837, 1.626, 20.012], [-1.769, 4.309, 20.024], [-3.619, 2.154, 19.998], [-5.492, 0.008, 20.003], [-2.698, -0.539, 20.009], [-4.554, 4.847, 20.004], [-6.433, 2.692, 20.008], [-5.801, -1.611, 22.12], [-0.214, 4.841, 22.112], [-2.082, 2.693, 22.117], [-3.944, 0.54, 22.112], [-1.149, 0.005, 22.112], [-3.01, 5.377, 22.123], [-4.874, 3.223, 22.115], [-0.824, 1.615, 24.244], [-1.752, 4.306, 24.257], [-3.642, 2.142, 24.245], [-5.492, 0.004, 24.248], [-2.701, -0.519, 24.241], [-4.567, 4.846, 24.247], [-6.433, 2.676, 24.245]]}}], "notes_on_the_results": {"notes": ["in cell 1 the two interfaces together are rich in the semiconductor's anions, as the search could choose among a face's endings and add atoms; a real contact with fewer to draw on could have another barrier", "at electron barriers under 0.16 eV the Fermi level is inside r²SCAN's own conduction band, whose electrons may hold the barrier up", "the search could add or remove atoms at the chemical potentials given, as if from a reservoir, and the interface energy includes what that gained; had the two crystals been their only source, with pure elements left over, the same cells would give 2.08 J/m², or less if those elements reacted in turn", "the calculated gap is 0.2 to 0.4 eV narrower than the measured one"]}, "run_times": ["structure search with the learned potential PET-MAD, 2 runs (101 to 131 atoms): 375 to 436 s each on 16 vCPUs (Intel Xeon).", "r²SCAN relaxation in our DFT code (101 atoms): 351 s on 16 vCPUs (AMD EPYC).", "r²SCAN single point in our DFT code (101 atoms): 821 s on 16 vCPUs (Intel Xeon)."]}